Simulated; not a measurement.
{"formula": "BaCrF5", "space_group": "P2_12_12_1", "property": "dielectric response", "method": {"name": "r²SCAN+U (U = 1 eV on Cr) finite displacements for the vibrations and the Born charges, by forces and Berry phases, and HSE06 perturbation theory for the electronic permittivity, at 0 K, in its magnetic order", "program": "dft", "known_error": "In our tests of this method on magnetic insulators in which HSE06 gave a value, most of them with a U, the electronic permittivity was typically 5% from the measured one (12 crystals, whose mean errors reached 10%), and the static one typically 7% (15, many measured at room temperature, whose mean errors reached 21%)."}, "notes": ["Perturbation theory here doesn't take r²SCAN with spin, so the electronic permittivity is HSE06's, on the same structure.", "The indices and the reflectance, at normal incidence, hold well below the gap and above the vibrations, and the polarisability is by Clausius and Mossotti's relation. A single permittivity is a mean over directions, and the single index and the reflectance follow from the mean electronic permittivity. The principal indices are listed lowest first, and the birefringence is their spread.", "Tensors have x along a and y in the plane of a and b, and a Born tensor is that of the atom at its site's listed position, with a row for each direction of the field. An element's sites are numbered in the structure's order.", "The listed frequencies are harmonic, at Γ and transverse, with each degenerate set given once. Stability away from Γ wasn't calculated.", "The static permittivity is for a cell that keeps its shape, so it leaves out any part from a piezoelectric strain.", "The remaining notes are on the crystal's structure and ground state.", "In our tests on five chlorides and bromides, the gap in r²SCAN with a U was up to 1.5 eV too narrow. We have tested no fluoride, whose gap may be several eV too narrow.", "r²SCAN+U can choose the wrong magnetic order, or give one to a crystal that really has none."], "values": {"static_permittivity": 8.3, "electronic_permittivity": 2.42, "ionic_permittivity": 5.87, "refractive_index": 1.56, "principal_refractive_indices": [1.542, 1.558, 1.571], "birefringence": 0.029, "reflectance_below_the_gap": 0.047, "electronic_polarisability_Å3_per_formula_unit": 7.51, "static_permittivity_tensor": [[8.41, 0, 0], [0, 8.44, 0], [0, 0, 8.05]], "electronic_permittivity_tensor": [[2.38, 0, 0], [0, 2.43, 0], [0, 0, 2.47]], "born_charges_e": [{"site": "Ba", "mean": 2.73, "tensor": [[2.62, -0.06, 0.06], [-0.06, 2.75, -0.01], [-0.06, -0.02, 2.81]]}, {"site": "Cr", "mean": 3.04, "tensor": [[2.95, -0.16, -0.09], [0.1, 2.99, 0.01], [0.09, -0.02, 3.19]]}, {"site": "F1", "mean": -1.14, "tensor": [[-1.28, -0.32, 0.63], [-0.35, -0.87, 0.27], [0.64, 0.25, -1.26]]}, {"site": "F2", "mean": -1.14, "tensor": [[-0.86, -0.3, -0.06], [-0.32, -1.28, 0.27], [-0.08, 0.29, -1.29]]}, {"site": "F3", "mean": -1.12, "tensor": [[-1.18, -0.01, -0.3], [0.01, -1.04, 0.02], [-0.34, -0.01, -1.13]]}, {"site": "F4", "mean": -1.19, "tensor": [[-1.13, 0.39, -0.19], [0.4, -1.22, 0.27], [-0.18, 0.27, -1.21]]}, {"site": "F5", "mean": -1.19, "tensor": [[-1.11, -0.31, -0.16], [-0.35, -1.33, -0.32], [-0.14, -0.29, -1.12]]}], "infrared_active_frequencies_cm-1": [58, 62, 73, 80, 87, 93, 107, 108, 108, 114, 115, 117, 124, 125, 126, 132, 136, 140, 161, 171, 172, 197, 198, 203, 223, 224, 227, 252, 257, 258, 266, 272, 277, 283, 286, 292, 300, 302, 313, 318, 323, 333, 368, 370, 373, 452, 459, 480, 487, 514, 522, 525, 530, 531, 546, 555, 569, 576, 588, 632], "permittivity_that_each_adds": [0.03, 0.0, 0.05, 0.27, 0.58, 0.01, 1.17, 0.26, 0.15, 0.95, 0.34, 0.16, 0.12, 0.01, 0.06, 0.04, 0.01, 0.06, 0.18, 0.13, 0.0, 0.01, 0.01, 0.01, 0.0, 0.06, 0.03, 0.0, 0.0, 0.0, 0.11, 0.01, 0.0, 0.06, 0.03, 0.0, 0.01, 0.01, 0.15, 0.0, 0.0, 0.01, 0.0, 0.0, 0.03, 0.01, 0.0, 0.01, 0.0, 0.02, 0.22, 0.1, 0.05, 0.25, 0.06, 0.02, 0.0, 0.05, 0.0, 0.0], "other_optical_frequencies_cm-1": [39, 47, 88, 100, 110, 114, 133, 184, 196, 229, 251, 256, 271, 298, 308, 368, 473, 477, 511, 551, 592], "highest_polar_longitudinal_frequency_cm-1": 637}, "structure": {"cell": {"a": 4.911, "b": 5.71, "c": 13.941}, "sites": [["Ba", "4a", 0.2284, 0.1592, 0.1583], ["Cr", "4a", 0.1727, 0.1459, 0.4156], ["F", "4a", 0.0139, 0.8702, 0.0021], ["F", "4a", 0.0236, 0.8954, 0.4862], ["F", "4a", 0.1282, 0.6506, 0.1684], ["F", "4a", 0.174, 0.0743, 0.8297], ["F", "4a", 0.1937, 0.6019, 0.8393]], "relaxed_in": "r²SCAN+U (U = 1 eV on Cr)", "starting_structure": "a calculated one from the Materials Project"}, "ground_state": {"method": "r²SCAN+U", "program": "dft", "energy_above_hull_meV_per_atom": 0, "magnetic_order": "antiferromagnetic"}, "notes_on_the_results": {"notes": ["Of the 5.87 that the ions add to the mean permittivity, 1.17 comes from the vibration at 107 cm⁻¹ (kinetic energy 46% F, 42% Ba and 13% Cr), 0.95 from that at 114 cm⁻¹ (57% F, 33% Ba and 10% Cr) and 0.58 from that at 87 cm⁻¹ (47% Ba and 46% F). The lowest vibration that adds 0.1 or more is at 80 cm⁻¹ (55% Ba, 32% F and 13% Cr), and adds 0.27. The polar vibrations' mean frequency, weighted by what each adds and taken over inverse squares, is 120 cm⁻¹.", "The lowest optical vibration's kinetic energy is 40% Ba, 38% F and 22% Cr, and the highest one's 60% F and 39% Cr.", "For comparison, the crystal was relaxed again and calculated wholly in PBEsol, with a U of 2.8 eV on Cr. Its volume there is 0.7% smaller. That gives a mean electronic permittivity of 2.68 and a static one of 9.55, with the lowest vibration at 41 cm⁻¹. That relaxation, and any run in PBEsol with phonons or Berry phases, count in this record's times, but not in its values."]}, "run_times": {"this_property": ["r²SCAN+U finite-difference Γ-point phonons with their ground state (28 atoms, 24 k-points, spin-polarised): 48 min on 16 vCPUs (AMD EPYC).", "r²SCAN+U single point with Berry-phase polarisation, 43 runs (28 atoms, 40 k-points, spin-polarised): 76 s to 2.8 min each on 16 vCPUs (AMD EPYC), summing to 76 min.", "HSE06 single point (28 atoms, 8 k-points, spin-polarised): 60 s on 16 vCPUs (AMD EPYC).", "HSE06 DFPT permittivity and Born charges with their ground state (28 atoms, 8 k-points, spin-polarised): 10 min on 32 vCPUs (AMD EPYC).", "PBEsol+U single point (28 atoms, 24 k-points, spin-polarised): 30 s on 4 vCPUs (AMD EPYC).", "PBEsol+U single point (28 atoms, 100 k-points, spin-polarised): 37 s on 16 vCPUs (AMD EPYC).", "PBEsol+U relaxation (28 atoms, 24 k-points, spin-polarised, 5 steps): 25 s on 16 vCPUs (AMD EPYC).", "PBEsol+U single point with band energies, 2 runs (28 atoms, 100 k-points, spin-polarised): 89 s (bands at 57 k-points) and 1.8 min (bands at 109 k-points) on 16 vCPUs (AMD EPYC).", "PBEsol+U DFPT Γ-point phonons, permittivity and Born charges with their ground state (28 atoms, 24 k-points, spin-polarised): 39 min on 16 vCPUs (AMD EPYC).", "Together these used 50 vCPU-hours."]}}